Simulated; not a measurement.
{"formula": "BaYb2CuO5", "space_group": "Pnma", "property": "relaxed structure and formation energy", "method": {"name": "r²SCAN", "program": "our DFT code", "known_error": "On oxides and halides in our tests, it missed measured formation enthalpies by 0.07 eV per atom and volumes by 1% on average. Its competing phases and elements may have used any of our builds. Put on one zero, their energies agreed within 0.13 meV per atom in nine of ten, but about one magnetic run in fifty ended in another state."}, "notes": ["A learned potential took the relaxation's first steps, and DFT finished it. No distortion of lower symmetry was looked for, except any that an order of spins or orbitals brings, so the crystal may be unstable against one.", "The values with spin–orbit coupling rest on a further run, with no atom moved and the spins started along c. All the others leave it out. In our tests on six compounds, our DFT code and VASP differed by 0.01 eV per atom on average in the coupling's effect on the formation energy.", "The hull is built from a list of measured and predicted phases of these elements, in the same method. Most of those were relaxed by a learned potential and then loosely by DFT, which in a few left the potential's cell as it was.", "In our tests the cohesive energies of 22 transition metals missed by 0.4 eV per atom on average, and a compound carries its elements' errors in proportion.", "A label such as Yb1 counts that element's sites, in the structure's order.", "The formation energy is relative to bcc Ba, fcc Yb, fcc Cu and O₂ molecules.", "Our list of phases has no other structure of this formula, so none was compared.", "r²SCAN binds trivalent Yb too weakly, by about 0.6 eV for each Yb atom beyond its usual error, and divalent YbCl₂ by 0.4, in our tests against measurement. It also puts Yb's filled 4f levels too high, which narrows the gap of a compound of divalent Yb or closes it. r²SCAN binds monovalent Cu in oxides too weakly against divalent Cu and the metal, by about 0.1 eV for each Cu atom in our test against measurement. So it makes Cu₂O unstable against CuO and Cu, though the real one is stable.", "Beside the open 4f shell of trivalent Ce, Eu or Yb, the gap in r²SCAN usually opens at the 4f levels, and was 4 to 8 times too narrow in our tests on five oxides.", "r²SCAN can choose the wrong magnetic order, or give one to a crystal that really has none."], "caution": "Some of these results are doubtful; see the notes after them.", "values": {"formation_energy_eV_per_atom": -2.76, "energy_above_hull_meV_per_atom": 0, "cohesive_energy_eV_per_atom": 5.45, "band_gap_eV": 0.3, "gap_is_direct": true, "least_direct_gap_eV": 0.3, "density_g_per_cm3": 8.74, "volume_Å3_per_atom": 13.24, "magnetic_order": "antiferromagnetic", "kind_of_order_is_decided_in_this_method": false, "net_moment_μB_per_formula_unit": 0.0, "formation_energy_with_spin_orbit_eV_per_atom": -2.787, "band_gap_with_spin_orbit_eV": 0.32, "dimensions_of_bonding": 3, "is_polar": false, "nearest_neighbours_Å": {"Cu–O": 1.96, "Yb–O": 2.24, "Ba–O": 2.6}, "neighbours": {"Ba": "11 O at 2.60 to 3.23 Å", "Yb1": "7 O at 2.25 to 2.33 Å", "Yb2": "7 O at 2.24 to 2.36 Å and 1 Cu at 2.93 Å", "Cu": "5 O (2 at 1.96, 2 at 1.99 and 1 at 2.26 Å) and 2 Yb at 2.80 and 2.93 Å [CuO₅ square pyramid]", "O1": "2 Yb at 2.24 and 2.25 Å, 1 Cu at 2.26 Å and 3 Ba (1 at 2.60 and 2 at 2.80 Å)", "O2 and O3": "1 Cu at 1.96 to 1.99 Å, 3 Yb at 2.26 to 2.36 Å and 2 Ba at 2.94 to 3.23 Å"}, "shortest_distances_of_other_pairs_Å": {"Yb–Yb": 3.25, "Ba–Cu": 3.27, "Ba–Yb": 3.51, "Ba–Ba": 3.76}, "lowest_mixture_of_other_formulas": [{"formula": "Yb2O3", "space_group": "Ia-3", "share_of_atoms": 0.463, "formation_energy_eV_per_atom": -3.469, "structure_is_from": "the Materials Project"}, {"formula": "Ba4YbCu3O9", "space_group": "Pm-3n", "share_of_atoms": 0.315, "formation_energy_eV_per_atom": -2.213, "structure_is_from": "the Materials Project"}, {"formula": "Ba2YbCu3O6", "space_group": "P4/mmm", "share_of_atoms": 0.222, "formation_energy_eV_per_atom": -2.046, "structure_is_by_analogy": true}], "energy_above_that_mixture_meV_per_atom": -3}, "measured": ["Measured at an unlisted temperature: a = 12.065 Å, b = 5.615 Å and c = 7.057 Å (Salinas-Sanchez et al., Journal of Solid State Chemistry, 1992; COD 1006056). The relaxed volume is 0.3% smaller. In the measured cell, the relaxed fractional coordinates put every atom within 0.05 Å of its measured place.", "Measured: volume 13.28 Å³/atom (diffraction)."], "structure": {"cell": {"a": 12.027, "b": 5.596, "c": 7.081}, "sites": [["Ba", "4c", 0.0959, 0.25, 0.0689], ["Yb", "4c", 0.213, 0.25, 0.6152], ["Yb", "4c", 0.4264, 0.25, 0.8961], ["Cu", "4c", 0.3391, 0.25, 0.2819], ["O", "4c", 0.399, 0.25, 0.5837], ["O", "8d", 0.0682, 0.5052, 0.663], ["O", "8d", 0.2284, 0.0035, 0.3575]], "relaxed_in": "r²SCAN", "before_relaxation": {"source": "a measured one from the Crystallography Open Database", "space_group": "Pnma", "cell": {"a": 12.065, "b": 5.615, "c": 7.057}, "sites": [["Ba", "4c", 0.0952, 0.25, 0.0708], ["Yb", "4c", 0.2116, 0.25, 0.6176], ["Yb", "4c", 0.4262, 0.25, 0.8972], ["Cu", "4c", 0.3406, 0.25, 0.2874], ["O", "4c", 0.3989, 0.25, 0.5847], ["O", "8d", 0.0671, 0.5065, 0.6649], ["O", "8d", 0.2279, 0.0025, 0.3594]]}}, "notes_on_the_results": {"notes": ["Through its 11 O, Ba shares faces with 2 Ba, 6 Yb and 3 Cu, edges with 3 Yb and 1 Cu, and corners with 6 Ba and 5 Yb. Through its 7 O, Yb1 shares faces with 3 Ba, 1 Yb and 1 Cu, edges with 1 Ba, 3 Yb and 2 Cu, and corners with 3 Ba and 4 Yb. Through its 7 O, Yb2 shares faces with 3 Ba and 1 Yb, edges with 2 Ba, 5 Yb and 1 Cu, and corners with 2 Ba and 5 Cu. Through its 5 O, Cu shares faces with 3 Ba and 1 Yb, edges with 1 Ba and 3 Yb, and corners with 5 Yb.", "The relaxed crystal is itself among the listed phases, one from the Materials Project, and the Materials Project or the COD lists a sample in its space group.", "The magnetic order is undecided, since the lowest states are too close to rank with confidence.", "The band gap is direct, at the zone-boundary point k = (0, 0.5, 0). Here k is in the reciprocal axes of the conventional cell.", "Spin–orbit coupling changes the gap by at most a third, and on average narrows the direct gaps by under a third of the least one, so the bands are taken not to be inverted by it. Its band edges weren't searched for again with spin–orbit coupling, so its gap with that may be too wide."]}, "run_times": {"relaxation_and_ground_state": ["The learned potential PET-MAD, first guess at the structure, which DFT may not use (36 atoms): 11 s on 4 vCPUs (Intel Xeon).", "Our DFT code, r²SCAN single point, 3 runs (36 atoms, spin-polarised): from 2.6 min (16 k-points) to 3.6 min (96 k-points) on 16 vCPUs, summing to 9.4 min.", "Our DFT code, r²SCAN relaxation, with its SCF unconverged (36 atoms, 105 k-points, spin-polarised): 5.6 min on 16 vCPUs (AMD EPYC).", "Our DFT code, r²SCAN relaxation (36 atoms, 105 k-points, spin-polarised, 9 steps): 52 min on 32 vCPUs (Intel Xeon).", "Our DFT code, r²SCAN single point (36 atoms, 48 k-points, light settings): 34 s on 4 vCPUs (AMD EPYC).", "Our DFT code, r²SCAN single point, 58 runs (spin-polarised): from 14 s (36 atoms, 48 k-points, light settings) to 1.9 min (72 atoms, 36 k-points, light settings) on 16 vCPUs, summing to 44 min.", "Our DFT code, r²SCAN single point with band energies, 3 runs (36 atoms, 80 k-points, spin-polarised): from 10 min to 20 min (both of those: bands at 13 k-points) on 16 vCPUs (Intel Xeon), summing to 43 min.", "Our DFT code, r²SCAN single point with band energies (36 atoms, 24 k-points, bands at 12 k-points, spin-polarised): 42 s on 16 vCPUs (AMD EPYC).", "Our DFT code, r²SCAN+SOC single point with band energies (36 atoms, 24 k-points, bands at 12 k-points): 51 min on 16 vCPUs (Intel Xeon).", "Together these used 69 vCPU-hours."]}}